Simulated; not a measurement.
{"fragment": "cyclo[CH(SiH2)CHCHCHCH]", "formula": "SiC5H7", "face": "CoSi₂(110)", "about": "Part of a network of reactions for the thermal atomic layer deposition of CoSi2 on itself. The slab was cut from the crystal at rev-vdW-DF2's lattice (a = 5.349 Å), and is 7.6 Å thick, with its lowest 60% of atoms held and Co and Si outermost. In rev-vdW-DF2 its surface energy is 16% above that of the lowest face that was tried, (111), at chemical potentials midway between those of the film's equilibria with its two neighbouring solids. In rev-vdW-DF2's tests of this slab with Cl, CO and an adatom, a finer k-mesh than the energies' moved an energy of adsorption by up to 0.03 eV (1.8%), a wider cell (where the site was the same) by 0.02 eV (1.3%), and more held layers by 0.03 eV (1.8%), where the percentages are of those energies' mean size.", "method": "Plane-wave PAW DFT. rev-vdW-DF2 made the structures and vibrations, from starts that learned potentials proposed, and r²SCAN+rVV10, optB88-vdW and RPBE are single points on those structures. optB88-vdW is close kin to rev-vdW-DF2, so their agreement shows little, and RPBE has no dispersion, so it binds large fragments too weakly. A star marks what is adsorbed. Each fragment is alone in its cell on a clean face, where a film that grows is crowded and rough. Energies are electronic, with no zero-point energy unless they say so. The slab is Co30Si60, with its lowest 54 atoms held, in a cell of 1.21 nm² by 25 Å, with a dipole correction. Its k-mesh is 2×2 shifted for structures and 3×3 shifted for energies, which are extrapolated from a Gaussian smearing of 0.2 eV. Each energy had a search for lower electronic states. rev-vdW-DF2's also tested for a magnet, and the other methods have spin only where it found one. Free molecules and solids were relaxed in rev-vdW-DF2 too, in cells and meshes of their own, and each method has one cutoff for them and the slab. Atoms count as bonded within 1.22 times the sum of their covalent radii plus 0.1 Å, and hollows of different stacking aren't told apart. Wavenumbers are with the slab held still, so by the reduced mass the stretch of a bond to one of its atoms is too low, by up to about half where that atom is much the lighter.", "search": "The learned potential PET-MAD relaxed 112 starts, which were made by docking it at random sites. It then tried 96 changes to the lowest. Another learned potential relaxed 144 more starts. DFT relaxed 5 of the proposed structures.", "known_errors": ["Against 9 binding energies of H, O and small molecules on Ru, Rh and Ir, derived from measurements, the mean absolute error was 0.33 eV (29% of the mean size) in rev-vdW-DF2, 0.49 (43%) in r²SCAN+rVV10, 0.33 (29%) in optB88-vdW and 0.29 (25%) in RPBE. In rev-vdW-DF2, all of them were too strong. RPBE's error is mostly that of NH₃ and two alkanes, which it binds too weakly or not at all. In rev-vdW-DF2, 7 differences between them of over 0.2 eV (0.61 on average) were 25% off, and 100% had the right sign. So rev-vdW-DF2 missed our pass mark (0.2 eV and 25%, with differences under 50% off and 85% right in sign). Trends between faces are barely tested. No measured case had a halogen, a precursor or a large ligand, or was on Mo or a compound.", "A random 75 early fragments were searched again, about three times as hard and from another seed. In rev-vdW-DF2 that found a state over 0.1 eV lower (3% of a mean formation energy) in 6 of them, by at most 0.8 eV. The larger ones among them had had about 50 to 65 starts on PET-MAD, where later ones have 112."], "first_starts_that_became_something_else_on_PET-MAD": {"cyclo[CH(SiH)CHCHCHCH]* + H*": 8, "[CH]1[CH][CH]2[SiH2][CH]2[CH]1*": 5, "cyclo[CCHCH(SiH2)CHCH]* + H*": 1, "cyclo[CCH(SiH2)CHCHCH]* + H*": 1}, "formation_energy_eV": {"reaction": "SiH4(g) + 5 CH4(g) → cyclo[CH(SiH2)CHCHCHCH]* + 8.5 H2(g)", "rev-vdW-DF2": 4.16, "r²SCAN+rVV10": 4.62, "optB88-vdW": 4.16, "RPBE": 6.06, "range": "1.90 eV, 40% of their mean size (0.46 eV without RPBE)", "signs": "agree"}, "in_rev-vdW-DF2": {"bonded": "Si to 1 Co and 1 Si; H to 1 Co; C to 1 Si (×2)", "bonds_to_the_slab_Å": {"Si1–Co(s)": [2.3], "Si1–Si(s)": [2.34], "H2–Co(s)": [1.59], "C6–Si(s)": [1.98], "C8–Si(s)": [1.94]}, "own_bonds_Å": {"Si1–H2": 1.68, "Si1–H3": 1.5, "Si1–C4": 1.91, "C4–C6": 1.56, "C6–C8": 1.55, "C8–C10": 1.5, "C4–C12": 1.5, "C10–C12": 1.34}, "bader_charge_e": -1.06, "bader_charges_e": {"Si1": 1.78, "C4": -0.62, "C6": -0.56, "C8": -0.57, "C10": -0.06, "C12": -0.04}, "work_function_eV": {"clean": 5.09, "with_it": 4.52}, "d_band_centre_of_the_bonded_atoms_when_clean_eV": -1.17, "largest_move_of_a_slab_atom_Å": 0.37, "poses_and_their_eV_above_it_on_the_structures_mesh": [["Si to 1 Co and 1 Si; H to 1 Co; C to 1 Si (×2)", 0.0], ["Si to 1 Co and 1 Si; H to 1 Co; C to 1 Si; C to 1 Co (×3)", 0.19], ["Si to 1 Co and 1 Si; H to 1 Co; C to 1 Co (×2)", 0.19], ["Si to 1 Co and 1 Si; H to 1 Co; C to 1 Si; C to 1 Co", 0.25], ["Si to 1 Co and 1 Si; H to 1 Co; C to 1 Si (×3)", 0.44]], "structure_Å": "Si1 0.00 0.00 1.94; H2 1.02 1.30 1.62; H3 0.83 -0.67 2.99; C4 -1.42 0.98 2.74; H5 -0.91 1.36 3.65; C6 -1.95 2.17 1.88; H7 -1.73 3.12 2.40; C8 -3.48 1.96 1.78; H9 -4.05 2.85 2.09; C10 -3.77 0.76 2.62; H11 -4.78 0.38 2.78; C12 -2.65 0.21 3.12; H13 -2.62 -0.70 3.73; Co(s) 0.79 1.06 0.06; Si(s) 0.08 -1.30 -0.01; Si(s) -1.17 2.43 0.09; Si(s) -3.99 1.55 -0.05"}, "run_times": ["a search for a fragment's poses with the learned potential PET-MAD (103 atoms): 1,091 s on 16 vCPUs (AMD EPYC).", "relaxations with a learned potential, and not DFT (103 atoms): 34 s on one shared H100.", "rev-vdW-DF2 relaxation of a slab, 6 runs (90 to 103 atoms): 25 to 296 s each on 16 vCPUs (AMD EPYC, Intel Xeon).", "rev-vdW-DF2 single point on a slab, with a search for lower electronic states, 3 runs (90 to 103 atoms): 59 to 470 s each on 16 vCPUs (AMD EPYC, Intel Xeon).", "r²SCAN+rVV10 single point on a slab, with a search for lower electronic states, 2 runs (90 to 103 atoms): 132 to 145 s each on 16 vCPUs (AMD EPYC, Intel Xeon).", "optB88-vdW single point on a slab, with a search for lower electronic states, 2 runs (90 to 103 atoms): 49 to 154 s each on 16 vCPUs (AMD EPYC, Intel Xeon).", "RPBE single point on a slab, with a search for lower electronic states, 2 runs (90 to 103 atoms): 38 to 63 s each on 16 vCPUs (AMD EPYC, Intel Xeon).", "rev-vdW-DF2 force constants of an adsorbate by finite differences in the DFT code, 3 runs (103 atoms): 501 to 1,023 s each on 16 vCPUs (AMD EPYC)."]}